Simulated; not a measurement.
{"title": "The resistivity that dilute Te adds to Rh", "method": "Plane-wave PAW DFT in our DFT code, at 570 eV with a Fermi–Dirac smearing of 0.1 eV. In a small cell of 64 sites, r²SCAN relaxed each defect from one or more shaken starts with no symmetry, and the lowest end was searched for lower electronic and magnetic states in each functional but LAK, which is run without spin, and only where r²SCAN finds no moment. A moment that gains under 0.01 eV is dropped. That form, and up to two within 0.2 eV of it, were then relaxed with their symmetry held in a large cell of 216 sites at the crystal's own lattice, which chose between them. The resistivity is that of a lone defect in the infinite metal, to all orders in the large cell's self-consistent potential (on 4×4×4 k-points), and is averaged over its equivalent sites and orientations. One at.% is one defect for each 100 of the crystal's atoms. PBEsol, RPBE and LAK take the same structure, scaled to their own volume of the crystal. It's the cold, dilute limit, with no phonons, clusters or Kondo effect, and with no spin–orbit coupling unless that is named.", "our tests": "In our r²SCAN tests on about ten symmetric defects in six good metals, a denser mesh or a smearing of 0.04 eV changed the resistivity by at most 2%, and a cell of half the size by at most 4% (or 5% for one very weak scatterer). On 28 impurities' places, about twice as many fresh starts of the same kinds found nothing lower by more than about 0.01 eV, but other kinds of start often did. The functionals' spread is no bound on the error. Where H, B, C, N, O, F, P, S, Cl or Ar stands for a host atom, it was also searched from farther off that site. That found a lower form or pair at about one site in five, as their records say. Other guests had that search only in a few roomy hosts. About 600 of the searched sites also had a wider search in VASP, which led to a still lower form or pair at about 4% of them, so some of the rest probably have one too.", "lab check": "This method passed its lab check on elemental metals. The main method differed from the measured residual resistivities of 67 solutes and vacancies, in 12 elemental metals, by 30% on average, where our limit for passing is 35%. The 6 vacancies were off by a factor of 1.6 on average (5 too high), and the 12 solutes in cobalt by a factor of 1.6 on average (11 too low). The worst was a magnetic solute, too low by a factor of 4.9 in r²SCAN, but within a quarter in three other functionals. The main method differed from 6 less certain values, among them Ru's only two, by a factor of 2.3 on average. We found no measurement for Rh, Ir or a compound.", "host": {"formula": "Rh", "structure": "fcc", "space group": "Fm-3m (225)", "a, b and c in r²SCAN, Å": [3.802, 3.802, 3.802]}, "defects": [{"defect": "Te on the Rh site", "the added resistivity in the dilute limit, in µΩ·cm per at.%, as a mean over directions": {"r²SCAN": 3.8, "PBEsol": 3.88, "RPBE": 3.95, "LAK": 3.79}, "the methods' range, as % of their mean": 4, "that resistivity from the small cell, in r²SCAN": {"relaxed": 3.77, "with the host's atoms left on their sites": 3.64}, "the relaxed defect, in r²SCAN": {"nearest atoms' distances from it, Å (and those of their sites in the perfect crystal)": ["12 Rh at 2.73 (2.69)"], "largest move of a host atom, Å": 0.04, "swelling of the crystal at a fixed number of sites, Å³, from the stress": 6.4, "Bader charge, e": 0.44}, "search": {"starts": 1}}], "series": ["The resistivity of Te in place of an atom in conductors for wiring", "The resistivity of foreign atoms on the Rh site of Rh"], "structures, in r²SCAN": {"crystal": {"primitive vectors, Å": [[0.0, 1.9011, 1.9011], [1.9011, 0.0, 1.9011], [1.9011, 1.9011, 0.0]], "atoms, Å": ["Rh 0 0 0"], "supercell, in primitive vectors": [[6, 0, 0], [0, 6, 0], [0, 0, 6]]}, "Te on the Rh site": {"place in the crystal, Å": [0.0, 0.0, 0.0], "nearest atoms, from there": ["Te 0 0 0", "Rh 1.932 1.932 0", "Rh -1.932 -1.932 0", "Rh 1.932 0 1.932", "Rh 0 -1.932 1.932", "Rh -1.932 0 -1.932", "Rh 0 1.932 -1.932", "Rh 0 1.932 1.932", "Rh -1.932 0 1.932", "Rh -1.932 1.932 0", "Rh 0 -1.932 -1.932", "Rh 1.932 0 -1.932", "Rh 1.932 -1.932 0", "Rh 0 0 3.808", "Rh 0 3.808 0", "Rh -3.808 0 0", "Rh 3.808 0 0", "Rh 0 -3.808 0", "Rh 0 0 -3.808"]}}, "run_times": ["r²SCAN relaxation of the perfect crystal in our DFT code (1 atoms): 4 s on 8 vCPUs (AMD EPYC).", "r²SCAN relaxations from several starts, without symmetry, in our DFT code (64 atoms): 2,088 s on 16 vCPUs (Intel Xeon 6975P-C).", "r²SCAN search for lower electronic states in our DFT code (64 atoms): 1,705 s on 16 vCPUs (Intel Xeon).", "PBEsol stresses of the perfect crystal, for its volume, in our DFT code (1 atoms): 6 s on 8 vCPUs (AMD EPYC).", "PBEsol search for lower electronic states in our DFT code (64 atoms): 207 s on 16 vCPUs (Intel Xeon 6975P-C).", "RPBE stresses of the perfect crystal, for its volume, in our DFT code (1 atoms): 6 s on 8 vCPUs (AMD EPYC).", "RPBE search for lower electronic states in our DFT code (64 atoms): 210 s on 16 vCPUs (Intel Xeon 6975P-C).", "r²SCAN relaxation in our DFT code (216 atoms): 353 s on 16 vCPUs (Intel Xeon).", "r²SCAN residual resistivity in our DFT code, 3 runs (64 to 216 atoms): 39 to 895 s each on 16 vCPUs (AMD EPYC, Intel Xeon).", "PBEsol residual resistivity in our DFT code (216 atoms): 1,007 s on 16 vCPUs (Intel Xeon).", "RPBE residual resistivity in our DFT code (216 atoms): 764 s on 16 vCPUs (AMD EPYC 9755).", "LAK stresses of the perfect crystal, for its volume, in our DFT code (1 atoms): 7 s on 8 vCPUs (AMD EPYC).", "LAK residual resistivity in our DFT code (216 atoms): 1,102 s on 16 vCPUs (Intel Xeon Platinum 8259CL).", "r²SCAN single point on the perfect supercell in our DFT code, 2 runs (64 to 216 atoms): 8 to 53 s each on 16 vCPUs (AMD EPYC).", "PBEsol single point on the perfect supercell in our DFT code (216 atoms): 42 s on 16 vCPUs (AMD EPYC).", "RPBE single point on the perfect supercell in our DFT code (216 atoms): 40 s on 16 vCPUs (AMD EPYC).", "r²SCAN stresses of the perfect crystal, for its volume, in our DFT code (1 atoms): 9 s on 8 vCPUs (AMD EPYC)."]}